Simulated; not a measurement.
{"formula": "WMo2Se4S2", "space_group": "P3m1", "property": "Pockels effect", "method": {"name": "r²SCAN perturbation theory for χ⁽²⁾, the Raman tensors and the Born charges, and r²SCAN+rVV10 finite displacements for the vibrations at Γ, in a clamped cell at 0 K and at low optical frequency", "program": "The DFT code, with our own scripts for combining those by Veithen, Gonze and Ghosez's formula", "known_error": "In our tests on three crystals whose gaps in r²SCAN are under 1.5 eV, CdSe's r was 0.9 times the measured one, GaAs's 1.4 times, and CuCl's had the wrong sign."}, "notes": ["r is in Voigt's notation, with x along a and z along c. Symmetry gives the entries that aren't listed, and all change sign in the inverted crystal.", "Each largest value is over all polarisations of the light and directions of the field. The field's sense, which isn't given, is the one that makes r positive, and its parts' signs follow that.", "A field E changes the refractive index n by −n³rE/2.", "The values leave out spin–orbit coupling."], "caution": "The crystal's structure or ground state is in some doubt; see the notes after the results.", "structure": {"cell": {"a": 3.255, "c": 19.965}, "sites": [["W", "1a", 0, 0, 0], ["Mo", "1a", 0, 0, 0.3498], ["Mo", "1b", "1/3", "2/3", 0.6801], ["Se", "1a", 0, 0, 0.5962], ["Se", "1a", 0, 0, 0.7639], ["Se", "1b", "1/3", "2/3", 0.2659], ["Se", "1b", "1/3", "2/3", 0.4337], ["S", "1b", "1/3", "2/3", 0.0769], ["S", "1b", "1/3", "2/3", 0.9231]], "relaxed_in": "r²SCAN+rVV10", "starting_structure": "a calculated one from the Alexandria database"}, "values": {"largest_r_pm_per_V": 0.77, "largest_n3r_pm_per_V": 15.5, "largest_n3r_over_the_permittivity_along_the_field_pm_per_V": 1.8, "of_the_largest_r": {"light_polarised": "along c", "field": "along c", "electrons_part_pm_per_V": 0.77, "ions_part_pm_per_V": 0.0, "clamped_permittivity_along_the_field": 5.46, "vibrations_that_give_most": [{"frequency_cm-1": 418, "part_pm_per_V": -0.02, "kinetic_energy": "100% on S"}, {"frequency_cm-1": 33, "part_pm_per_V": 0.01, "kinetic_energy": "36% on W, 32% on Se, 20% on Mo and 12% on S"}]}, "of_the_largest_n3r": {"light_polarised": "at θ = 82° from z and φ = −30° from x", "field": "at θ = 84° from z and φ = −30° from x", "refractive_index": 3.765, "r_pm_per_V": 0.29, "electrons_part_pm_per_V": 0.27, "ions_part_pm_per_V": 0.02, "vibrations_that_give_most": [{"frequency_cm-1": 291, "part_pm_per_V": -0.04, "kinetic_energy": "62% on Mo and 38% on Se"}, {"frequency_cm-1": 291, "part_pm_per_V": 0.03, "kinetic_energy": "62% on Mo and 38% on Se"}]}, "r_pm_per_V": {"r33": -0.77, "r22": 0.25, "r51": 0.15, "r13": 0.04}, "electrons_parts_pm_per_V": {"r33": -0.77, "r22": 0.24, "r51": 0.12, "r13": 0.04}, "ions_parts_pm_per_V": {"r33": 0.0, "r22": 0.01, "r51": 0.04, "r13": 0.0}, "refractive_indices_for_light_polarised": {"across c": 3.828, "along c": 2.331}}, "ground_state": {"method": "r²SCAN+rVV10", "program": "dft", "energy_above_hull_meV_per_atom": 21, "magnetic_order": "none"}, "notes_on_the_results": {"notes": ["The electrons' response keeps r²SCAN's own gap, which is about 1.2 eV on its k-mesh, though a mesh can miss the band edges. The cell is clamped, as above its acoustic resonances, so the part that a piezoelectric strain adds is left out.", "With the force constants stiffer by an assumed error of 0.06 eV/Å², the r in the largest n³r would be about 0.28 pm/V. With them as much softer, it could change far more.", "The ratio of n³r to the clamped permittivity along the field is largest for about the same light and field as r.", "The remaining notes are on the crystal's structure and ground state.", "In a separate calculation of its elastic constants at 0 K, a strain lowered the structure's energy, so it came out mechanically unstable. These values are for it undistorted.", "At its size, the gap in r²SCAN+rVV10 is typically 20 to 40% too narrow, by our tests, and can be under half the real one."]}, "run_times": {"this_property": ["r²SCAN DFPT Raman tensors and χ⁽²⁾ with their ground state (9 atoms, 98 k-points, 338-point k-mesh for the density and further k-points of its own for the field's response): 2.3 min on 16 vCPUs (AMD EPYC).", "r²SCAN+rVV10 finite-difference Γ-point phonons with their ground state (9 atoms, 144 k-points): 86 s on 16 vCPUs (AMD EPYC).", "r²SCAN DFPT permittivity and Born charges with their ground state (9 atoms, 144 k-points, further k-points of its own for the field's response): 30 s on 16 vCPUs (AMD EPYC).", "Together these used 67 vCPU-minutes."]}}